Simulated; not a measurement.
{"formula": "YAl2N3", "space_group": "Cmc2_1", "property": "spin–orbit splittings at the band edges", "method": {"name": "r²SCAN with spin–orbit coupling", "program": "dft", "known_error": "In our tests on 11 semiconductors with no atom heavier than tellurium, r²SCAN's split-off energies were typically 5% under the measured ones (in Carrier and Wei, arXiv:cond-mat/0403409), while its gaps are usually too narrow, and its spin splittings have had only one test against measurement (Sakano et al., arXiv:1205.3005)."}, "notes": ["The bands, and so the gap, were made self-consistent with spin–orbit coupling, with no atom moved.", "Coordinates of k are in the reciprocal axes of the conventional cell.", "The remaining notes are on the crystal's structure and ground state.", "The gap in r²SCAN is typically 20 to 30% too narrow, by our tests."], "values": {"r²SCAN_gap_without_the_coupling_eV": 2.64, "r²SCAN_gap_with_the_coupling_eV": 2.64, "valence_top_at": "zone-boundary point k = (1, 0, 0)", "conduction_bottom_at": "Γ", "valence_spin_splitting_meV": 0, "valence_spin_splitting_coefficient_α_eV_Å": "under 0.05", "conduction_spin_splitting_meV": 0, "conduction_spin_splitting_coefficient_α_eV_Å": "under 0.05"}, "structure": {"cell": {"a": 10.126, "b": 5.737, "c": 5.126}, "sites": [["Y", "4a", 0, 0.1934, 0], ["Al", "8b", 0.1756, 0.3348, 0.4737], ["N", "4a", 0, 0.2114, 0.5281], ["N", "8b", 0.1942, 0.3622, 0.1092]], "relaxed_in": "r²SCAN", "starting_structure": "a calculated one from the Materials Project"}, "ground_state": {"method": "r²SCAN", "program": "dft", "energy_above_hull_meV_per_atom": 99, "magnetic_order": "none"}, "notes_on_the_results": {"notes": ["Without the coupling, neither edge is a threefold level that lies clear of the other bands, so no split-off energy is given.", "Spins at the valence edge: the band's two branches lie within 1 meV of each other. Near the zone-boundary point k = (1, 0, 0) they have no splitting that is linear in k, or one with a coefficient under 0.05 eV Å.", "Spins at the conduction edge: the band's two branches lie within 1 meV of each other. Near Γ they have no splitting that is linear in k, or one with a coefficient under 0.05 eV Å."]}, "run_times": {"this_property": ["r²SCAN+SOC single point with band energies (12 atoms, 72 k-points, with a search for the band edges over many further k-points): 13 s on 16 vCPUs (AMD EPYC)."]}}